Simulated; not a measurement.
{"formula": "BaSrCu2As2", "space_group": "P-3m1", "property": "plasma frequency and Fermi velocity", "method": {"name": "r²SCAN", "program": "The DFT code and BoltzTraP2 26.3.1", "known_error": "In our tests on 28 metals, its plasma frequencies missed the measured ones by 13% in the median and were mostly too high, most of all in the magnets Fe and FeSn, at 1.7 and 2.6 times the measured."}, "notes": ["BoltzTraP2 interpolated the bands from 449 irreducible k-points. The sums over the Fermi surface are at 300 K, without spin–orbit coupling. The plasma frequency is Drude's, unscreened. All electrons are taken to have one mean free path λ, which isn't calculated. Correlations that make electrons heavier are left out."], "caution": "Some of these results are doubtful; see the notes after them.", "structure": {"cell": {"a": 4.289, "c": 8.913}, "sites": [["Ba", "1a", 0, 0, 0], ["Sr", "1b", 0, 0, 0.5], ["Cu", "2d", "1/3", "2/3", 0.2628], ["As", "2d", "1/3", "2/3", 0.7385]], "relaxed_in": "r²SCAN", "starting_structure": "a calculated one from the Open Quantum Materials Database"}, "values": {"plasma_frequency_eV": 0.71, "rms_fermi_velocity_1e5_m_per_s": 2.77, "resistivity_times_mean_free_path_1e-16_ohm_m2": 313, "lowest_plasma_frequency_eV": 0.35, "highest_plasma_frequency_eV": 0.83, "resistivity_times_mean_free_path_along_best_axis_1e-16_ohm_m2": 238, "resistivity_times_mean_free_path_along_worst_axis_1e-16_ohm_m2": 829}, "ground_state": {"method": "r²SCAN", "program": "dft", "energy_above_hull_meV_per_atom": 1, "magnetic_order": "none"}, "notes_on_the_results": {"notes": ["The plasma frequency is 0.83 eV in the ab plane and 0.35 along c, with a root mean square of 0.71. On their own k-mesh, these sums have 0.059 states per eV and atom at the Fermi level.", "The resistivity times λ is 238 × 10⁻¹⁶ Ω m² in the ab plane and 829 along c, with a harmonic mean of 313.", "In this method it has few carriers, whose number rests on a slight overlap of the bands, so these figures are only rough.", "The remaining notes are on the crystal's structure and ground state.", "The ground state's bands, in r²SCAN, touch or overlap only slightly, and that functional can close a real gap."]}, "run_times": {"this_property": ["r²SCAN single point with band energies, 2 runs (6 atoms, 405 k-points): 21 s (bands at 69 k-points) and 22 s (bands at 192 k-points) on 4 vCPUs (AMD EPYC).", "r²SCAN single point with band energies, 3 runs (6 atoms, 405 k-points): from 9 s (bands at 449 k-points) to 10 s (bands at 320 k-points) on 16 vCPUs (AMD EPYC), summing to 29 s.", "BoltzTraP2, band interpolation and Boltzmann transport, 3 runs (6 atoms, 5 bands): from 3 s (69 irreducible k-points) to 3 s (449 irreducible k-points) on 4 vCPUs (AMD EPYC), summing to 9 s.", "Together these used 11 vCPU-minutes."]}}